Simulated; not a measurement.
{"material": "amorphous SiO₂/largely crystalline HfO₂ with an oxide layer of 75% Pa and 25% In", "family": "dipole layers between amorphous silica and largely crystalline hafnia", "design": {"dopant": "In", "codopant": "Pa", "share": 75}, "added_cations_1e14_per_cm2": {"In": 1.81, "Pa": 5.44}, "method": "Learned potentials made this structure. NEP89 quenched the two films, and PET-MAD relaxed them, and then, with every mass set to 25 u, melted the middle of the stack at 5000 K, held it at 3200 K for 4.5 ps, cooled it to 1400 K in 9 ps and then to 100 K, and relaxed it. r²SCAN at 500 eV (PAW, Γ point, dipole correction) then relaxed it for up to 12 steps, towards 0.12 eV/Å. Atoms tagged 0 stayed where the potentials put them, and those tagged 2 moved as one body. The undoped stacks' and crystalline oxides' values were calculated beforehand in the DFT code, with the same PAW files. A threshold shift is the vacuum step of a blank, which is the same stack with a layer of HfO₂, less this stack's.", "check_against_measurements": "This method missed its check: for six elements, differences between mean shifts were 0.32 V off, where 0.25 was allowed and predicting no change gives 0.44. That supports a large change's direction, and not its size. The other quantities are unchecked. No measured shift was compared for In. No measured shift was compared for Pa.", "limits": "There is no silicon channel, gate metal or fixed charge, and the layer was put at the interface by hand. The potentials have no explicit long-range electrostatics. PET-MAD's energies favour large dipoles more than r²SCAN's do, so it probably exaggerates differences between layers. The slab's free faces can set its gap. The melt's height is fixed by an assumed volume for each oxide, which the added thickness mostly repeats.", "note": "This is one small glass. Its step scatters from glass to glass by 0.6 to 1.2 V, depending on the layer, so only the mean of many is a prediction. A state's shares are as the DFT code divides it among the atoms, and another division would give other shares.", "zero_of_the_shifts": "The blank only adds HfO₂ to HfO₂, which should shift nothing, yet its vacuum step lies 0.26 ± 0.05 V from that of the stack with no layer, for an unknown cause. So the zero of these shifts is unsure by about that much, and those from the blank were mostly more negative than the measured ones. This layer's mean shift is negative from the blank and positive from the stack with no layer, so the calculation doesn't show which way it moves a threshold.", "threshold_shift_of_all_cells_V": {"mean": -0.176, "standard_error": 0.06, "cells": 127, "mean_from_the_stack_with_no_layer": 0.085}, "r2SCAN": {"vacuum_step_hafnia_less_silica_eV": -1.05, "slab_gap_eV": 2.838, "highest_filled_state_shares": {"O": 0.95, "Si": 0.0, "Hf": 0.05, "Pa": 0.0, "In": 0.0}, "lowest_empty_state_shares": {"O": 0.11, "Si": 0.0, "Hf": 0.01, "Pa": 0.89, "In": 0.0}, "threshold_shift_V": 0.082, "largest_force_left_eV_per_angstrom": 0.119, "dopants": {"In": {"effective_coordination_number": 4.67, "oxygen_bond_angstrom": 2.098, "share_of_its_oxygens_on_Si": 0.33, "share_of_its_oxygens_on_Hf": 0.44}, "Pa": {"effective_coordination_number": 5.27, "oxygen_bond_angstrom": 2.18, "share_of_its_oxygens_on_Si": 0.16, "share_of_its_oxygens_on_Hf": 0.56}}, "Si_O_Si_bridges": 45, "oxygens_on_one_Si": 6, "O_O_bonds": 0}, "structure_from_the_learned_potentials": {"cell_angstrom": [10.5, 10.5, 30.0], "elements": "O O O Si O O Si O O Si Si Si O O Si Si O Si O Si O Si Si Si O O Si O Si O O O Si Si O O Si O O Si O O Si O O O O O O O O O O Si O Si Si O O Si O O O O O O O O Si O O O O Hf Hf O O O O O O O O Hf Hf O O Hf O O O Hf O O O O Hf Hf O O O O Hf O Hf O O O Hf O Hf Hf O O O O O Hf Hf Hf O O O Hf Hf O O Hf O Hf O O O Hf O Hf O O O O Hf O Hf O O O Pa O O Pa O O O In O Pa O O O Pa O Pa O O In O O O Pa O", "tags": "01101111001111000100001000001101110101111011110100001100111001111000101021211221222121121211111111222211122221221211122112212211122222112112221111111111111111111111111111", "positions_angstrom": [[9.99, 1.163, 5.491], [6.482, 1.297, 10.866], [4.486, 1.078, 12.57], [6.334, 0.602, 7.281], [10.34, 8.378, 9.43], [7.55, 5.145, 12.478], [9.354, 3.229, 13.569], [0.174, 9.334, 11.661], [8.33, 4.993, 7.983], [7.31, 4.896, 9.247], [10.422, 1.698, 9.384], [4.029, 8.588, 9.886], [8.098, 9.754, 10.906], [0.443, 2.72, 10.513], [10.016, 8.405, 7.871], [2.273, 7.023, 7.101], [2.165, 5.665, 6.203], [7.318, 6.568, 11.753], [5.89, 4.426, 8.567], [10.462, 2.546, 6.28], [2.137, 4.033, 8.272], [7.879, 7.685, 6.057], [3.988, 3.492, 11.21], [8.198, 4.75, 6.366], [9.816, 9.944, 7.371], [5.176, 10.099, 6.729], [4.969, 8.501, 6.951], [7.59, 0.715, 6.262], [7.085, 3.714, 11.853], [7.152, 6.264, 10.134], [8.616, 7.689, 7.495], [3.593, 5.933, 13.296], [1.053, 3.832, 11.485], [9.059, 9.063, 11.983], [2.608, 6.528, 8.626], [7.649, 3.743, 10.321], [9.007, 10.452, 6.046], [0.563, 2.326, 17.401], [4.078, 2.136, 10.301], [7.62, 0.518, 10.04], [5.446, 3.672, 11.947], [3.49, 7.952, 6.506], [4.38, 7.206, 12.598], [8.628, 7.499, 11.986], [8.88, 1.431, 9.72], [9.995, 4.995, 17.467], [8.546, 9.016, 5.294], [0.034, 4.122, 12.744], [6.987, 0.029, 8.646], [0.841, 7.789, 7.15], [8.214, 6.169, 5.524], [1.482, 3.083, 5.919], [4.052, 7.424, 10.999], [4.895, 0.937, 11.05], [6.249, 7.796, 6.213], [5.566, 3.624, 7.168], [2.442, 5.145, 9.43], [6.026, 7.177, 12.508], [0.812, 0.373, 9.59], [2.477, 4.132, 6.687], [10.492, 2.224, 7.863], [8.056, 2.713, 12.699], [4.677, 9.974, 10.415], [2.412, 8.94, 9.823], [3.506, 9.19, 17.4], [5.664, 2.043, 7.481], [4.088, 3.887, 6.54], [4.992, 8.235, 8.54], [0.895, 9.376, 10.172], [6.736, 4.058, 6.12], [1.25, 5.159, 10.545], [9.41, 3.754, 5.936], [3.621, 0.394, 22.692], [9.137, 0.404, 20.601], [2.209, 5.651, 23.177], [10.326, 6.445, 15.281], [3.302, 1.513, 16.3], [8.83, 2.153, 24.657], [8.832, 9.148, 24.658], [2.404, 7.156, 19.012], [1.094, 0.402, 22.892], [6.345, 3.903, 22.892], [0.772, 9.152, 24.704], [6.444, 5.758, 19.34], [10.126, 0.401, 24.284], [2.464, 5.597, 21.062], [1.759, 8.029, 15.837], [2.21, 9.151, 23.178], [4.97, 5.559, 20.809], [8.831, 5.653, 24.659], [8.792, 4.055, 14.838], [8.927, 3.973, 20.604], [7.553, 3.692, 18.978], [5.359, 3.885, 15.625], [5.644, 2.096, 17.611], [2.136, 3.617, 15.058], [3.669, 7.232, 20.592], [6.53, 1.906, 19.435], [8.873, 7.396, 22.7], [3.58, 9.149, 24.65], [8.874, 0.397, 22.701], [0.771, 2.152, 24.705], [4.756, 0.212, 17.209], [5.352, 0.024, 19.439], [1.03, 5.547, 18.571], [6.346, 0.404, 22.892], [3.62, 3.898, 22.694], [1.092, 3.901, 22.889], [4.873, 7.401, 24.279], [7.788, 9.342, 20.989], [7.461, 9.152, 23.185], [2.208, 2.152, 23.177], [0.317, 10.422, 19.549], [6.019, 2.152, 24.705], [5.414, 7.646, 19.57], [2.315, 3.766, 18.912], [7.718, 2.083, 21.103], [4.873, 0.4, 24.278], [10.126, 3.901, 24.283], [1.176, 1.9, 19.239], [0.048, 7.455, 18.081], [1.095, 7.401, 22.891], [6.346, 7.403, 22.894], [3.693, 4.01, 20.523], [4.873, 3.901, 24.278], [6.02, 5.651, 24.706], [7.583, 5.473, 20.964], [6.906, 8.981, 19.175], [3.922, 8.402, 13.525], [7.46, 2.152, 23.184], [3.578, 2.15, 24.648], [3.58, 5.653, 24.649], [0.773, 5.65, 24.704], [10.125, 7.4, 24.283], [2.406, 2.125, 21.025], [8.997, 6.648, 16.927], [3.622, 7.397, 22.693], [4.922, 2.328, 20.569], [10.151, 1.932, 14.096], [8.87, 3.9, 22.701], [7.46, 5.652, 23.186], [6.02, 9.154, 24.705], [3.741, 0.52, 20.596], [10.442, 5.051, 20.123], [7.913, 1.557, 15.948], [2.8, 0.728, 18.831], [1.579, 8.96, 17.983], [1.152, 7.341, 13.329], [1.817, 0.048, 14.184], [7.447, 3.452, 16.398], [8.815, 8.475, 15.905], [2.55, 3.435, 12.053], [5.442, 0.065, 15.288], [3.883, 10.323, 13.972], [7.804, 7.243, 18.641], [1.795, 5.817, 14.57], [4.862, 4.539, 18.573], [2.922, 9.161, 20.929], [8.92, 9.608, 13.514], [3.776, 3.736, 16.852], [0.485, 10.2, 16.485], [0.256, 8.778, 14.649], [3.789, 4.755, 10.219], [10.109, 2.261, 20.43], [7.488, 10.036, 15.52], [2.476, 5.488, 16.75], [7.264, 5.458, 16.905], [7.941, 0.483, 19.003], [1.205, 1.64, 15.526], [6.461, 9.537, 17.306]]}, "structure_after_r2SCAN": {"cell_angstrom": [10.5, 10.5, 30.0], "elements": "O O O Si O O Si O O Si Si Si O O Si Si O Si O Si O Si Si Si O O Si O Si O O O Si Si O O Si O O Si O O Si O O O O O O O O O O Si O Si Si O O Si O O O O O O O O Si O O O O Hf Hf O O O O O O O O Hf Hf O O Hf O O O Hf O O O O Hf Hf O O O O Hf O Hf O O O Hf O Hf Hf O O O O O Hf Hf Hf O O O Hf Hf O O Hf O Hf O O O Hf O Hf O O O O Hf O Hf O O O Pa O O Pa O O O In O Pa O O O Pa O Pa O O In O O O Pa O", "tags": "01101111001111000100001000001101110101111011110100001100111001111000101021211221222121121211111111222211122221221211122112212211122222112112221111111111111111111111111111", "positions_angstrom": [[9.99, 1.163, 5.491], [6.584, 1.236, 10.909], [4.589, 1.089, 12.619], [6.334, 0.602, 7.281], [10.386, 8.375, 9.421], [7.68, 5.134, 12.464], [9.603, 3.099, 13.502], [0.351, 9.237, 11.663], [8.33, 4.993, 7.983], [7.31, 4.896, 9.247], [10.498, 1.655, 9.371], [4.121, 8.572, 9.916], [8.223, 9.71, 10.931], [0.594, 2.658, 10.485], [10.016, 8.405, 7.871], [2.273, 7.023, 7.101], [2.165, 5.665, 6.203], [7.513, 6.557, 11.722], [5.89, 4.426, 8.567], [10.462, 2.546, 6.28], [2.137, 4.033, 8.272], [7.879, 7.685, 6.057], [4.117, 3.504, 11.196], [8.198, 4.75, 6.366], [9.816, 9.944, 7.371], [5.176, 10.099, 6.729], [4.969, 8.501, 6.951], [7.59, 0.715, 6.262], [7.23, 3.691, 11.85], [7.227, 6.264, 10.128], [8.616, 7.689, 7.495], [4.106, 5.822, 13.251], [1.164, 3.811, 11.435], [9.227, 9.004, 11.969], [2.608, 6.528, 8.626], [7.712, 3.732, 10.293], [9.007, 10.452, 6.046], [1.48, 1.856, 17.217], [4.172, 2.116, 10.34], [7.695, 0.458, 10.042], [5.583, 3.656, 11.927], [3.49, 7.952, 6.506], [4.667, 7.207, 12.554], [8.871, 7.42, 11.914], [8.964, 1.373, 9.741], [10.609, 4.488, 17.49], [8.546, 9.016, 5.294], [0.157, 4.082, 12.677], [6.987, 0.029, 8.646], [0.841, 7.789, 7.15], [8.214, 6.169, 5.524], [1.482, 3.083, 5.919], [4.251, 7.37, 10.976], [4.989, 0.919, 11.096], [6.249, 7.796, 6.213], [5.566, 3.624, 7.168], [2.497, 5.136, 9.411], [6.303, 7.308, 12.474], [0.892, 0.322, 9.551], [2.477, 4.132, 6.687], [10.492, 2.224, 7.863], [8.242, 2.688, 12.661], [4.748, 9.957, 10.471], [2.506, 8.883, 9.847], [4.188, 8.609, 17.138], [5.664, 2.043, 7.481], [4.088, 3.887, 6.54], [4.992, 8.235, 8.54], [0.994, 9.331, 10.147], [6.736, 4.058, 6.12], [1.31, 5.144, 10.517], [9.41, 3.754, 5.936], [4.466, -0.13, 22.491], [9.917, -0.121, 20.398], [3.053, 5.126, 22.976], [11.025, 5.794, 15.173], [3.853, 0.86, 15.913], [9.674, 1.628, 24.455], [9.676, 8.624, 24.456], [3.08, 6.728, 18.853], [1.938, -0.123, 22.69], [7.189, 3.378, 22.691], [1.616, 8.627, 24.502], [7.182, 5.267, 19.113], [10.97, -0.124, 24.082], [3.263, 5.087, 20.842], [2.319, 7.51, 15.62], [3.054, 8.626, 22.976], [5.752, 5.059, 20.612], [9.675, 5.128, 24.458], [9.082, 3.835, 14.846], [9.689, 3.454, 20.389], [8.263, 3.081, 18.76], [5.813, 3.434, 15.571], [6.23, 1.564, 17.49], [2.706, 3.15, 14.958], [4.433, 6.729, 20.386], [7.272, 1.338, 19.285], [9.717, 6.871, 22.498], [4.424, 8.624, 24.449], [9.718, -0.128, 22.499], [1.616, 1.627, 24.503], [5.408, -0.331, 17.051], [6.118, -0.524, 19.288], [1.716, 5.098, 18.507], [7.19, -0.121, 22.69], [4.465, 3.374, 22.492], [1.937, 3.376, 22.688], [5.718, 6.876, 24.077], [8.589, 8.818, 20.798], [8.306, 8.628, 22.983], [3.052, 1.628, 22.975], [1.114, 9.916, 19.316], [6.864, 1.627, 24.504], [6.169, 7.137, 19.348], [3.015, 3.273, 18.784], [8.513, 1.538, 20.899], [5.717, -0.124, 24.076], [10.97, 3.376, 24.082], [1.971, 1.351, 19.079], [0.755, 6.95, 17.849], [1.939, 6.876, 22.689], [7.191, 6.878, 22.692], [4.506, 3.509, 20.321], [5.718, 3.376, 24.076], [6.864, 5.126, 24.504], [8.366, 4.939, 20.711], [7.673, 8.478, 18.994], [4.091, 8.368, 13.45], [8.304, 1.628, 22.982], [4.423, 1.625, 24.446], [4.424, 5.128, 24.447], [1.617, 5.125, 24.502], [10.97, 6.876, 24.081], [3.179, 1.578, 20.814], [9.64, 6.087, 16.773], [4.467, 6.872, 22.491], [5.701, 1.788, 20.434], [10.523, 1.836, 13.902], [9.715, 3.375, 22.499], [8.305, 5.127, 22.984], [6.864, 8.629, 24.503], [4.516, -0.008, 20.407], [11.226, 4.565, 20.096], [8.553, 1.165, 15.899], [3.639, 0.226, 18.576], [2.256, 8.435, 17.702], [1.568, 6.941, 13.163], [2.074, -0.272, 13.897], [7.844, 2.979, 16.367], [9.478, 7.898, 15.66], [2.674, 3.506, 12.063], [6.102, -0.383, 15.142], [4.358, 10.239, 14.041], [8.605, 6.782, 18.498], [2.391, 5.408, 14.484], [5.521, 3.974, 18.402], [3.713, 8.65, 20.757], [9.207, 9.469, 13.521], [4.224, 3.16, 16.761], [1.065, 9.703, 16.204], [0.812, 8.35, 14.392], [3.858, 4.731, 10.174], [10.873, 1.746, 20.173], [8.147, 9.609, 15.365], [3.097, 4.972, 16.669], [7.811, 5.012, 16.969], [8.707, -0.068, 18.815], [1.61, 1.239, 15.246], [7.154, 9.047, 17.132]]}, "run_times": ["melt and quench of 2 cells with the learned potential PET-MAD, 64 runs (170 atoms): 4,447 to 6,312 s each on 4 vCPUs (AMD EPYC).", "r²SCAN relaxation, 128 runs (170 atoms): 335 to 3,341 s each on 16 vCPUs (AMD EPYC, Intel Xeon).", "HSE06 single point, 4 runs (170 atoms): 583 to 734 s each on 16 vCPUs (AMD EPYC)."]}